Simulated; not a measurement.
{"formula": "Pd4Cu2Al", "space_group": "P1", "property": "relaxed structure and formation energy", "method": {"name": "r²SCAN", "program": "dft", "known_error": "On alloys and other crystals with few anions or none in our tests, it missed measured formation enthalpies by 0.05 eV per atom and volumes by 1.5% on average. Its competing phases and elements may have used any of our builds. Put on one zero, their energies agreed within 0.13 meV per atom in nine of ten, but about one magnetic run in fifty ended in another state."}, "notes": ["A learned potential took the relaxation's first steps, and DFT finished it. No distortion of lower symmetry was looked for, except any that an order of spins or orbitals brings, so the crystal may be unstable against one.", "The hull is built from a list of measured and predicted phases of these elements, in the same method. Most of those were relaxed by a learned potential and then loosely by DFT, which in a few left the potential's cell as it was.", "In our tests the cohesive energies of 22 transition metals missed by 0.4 eV per atom on average, and a compound carries its elements' errors in proportion.", "The states at the Fermi level are averaged over about 0.1 eV.", "A label such as Pd1 counts that element's sites, in the structure's order.", "The formation energy is relative to fcc Pd (ferromagnetic in r²SCAN, unlike the real metal; the moments lower that metal by about 10 meV per Pd atom), fcc Cu and fcc Al.", "Our list of phases has no other structure of this formula, so none was compared."], "structure": {"cell": {"a": 5.368, "b": 6.143, "c": 7.026, "alpha": 114.2, "beta": 102.26, "gamma": 103.2}, "sites": [["Pd", "1a", 0, 0, 0], ["Pd", "1a", 0.039, 0.5589, 0.6951], ["Pd", "1a", 0.1233, 0.1266, 0.4441], ["Pd", "1a", 0.2187, 0.7074, 0.1486], ["Pd", "1a", 0.4449, 0.4286, 0.2956], ["Pd", "1a", 0.503, 0.9995, 0.0086], ["Pd", "1a", 0.5506, 0.5705, 0.729], ["Pd", "1a", 0.76, 0.2624, 0.8366], ["Cu", "1a", 0.3386, 0.8376, 0.5676], ["Cu", "1a", 0.7209, 0.704, 0.1511], ["Cu", "1a", 0.8398, 0.8469, 0.5701], ["Cu", "1a", 0.9329, 0.4255, 0.2787], ["Al", "1a", 0.2763, 0.2851, 0.8696], ["Al", "1a", 0.6246, 0.1353, 0.4237]], "relaxed_in": "r²SCAN", "before_relaxation": {"source": "a calculated one from the Alexandria database", "space_group": "P1", "cell": {"a": 5.432, "b": 6.224, "c": 7.099, "alpha": 114.04, "beta": 102.64, "gamma": 103.08}, "sites": [["Pd", "1a", 0, 0, 0], ["Pd", "1a", 0.0371, 0.5579, 0.6964], ["Pd", "1a", 0.1229, 0.1277, 0.4454], ["Pd", "1a", 0.2195, 0.7088, 0.1502], ["Pd", "1a", 0.4453, 0.4275, 0.2956], ["Pd", "1a", 0.503, 0.9999, 0.0098], ["Pd", "1a", 0.5489, 0.5709, 0.7295], ["Pd", "1a", 0.7576, 0.2628, 0.8374], ["Cu", "1a", 0.3373, 0.8372, 0.5687], ["Cu", "1a", 0.7217, 0.7047, 0.1517], ["Cu", "1a", 0.8382, 0.8479, 0.5711], ["Cu", "1a", 0.9341, 0.4248, 0.279], ["Al", "1a", 0.2747, 0.2872, 0.8711], ["Al", "1a", 0.6233, 0.1365, 0.4247]]}}, "values": {"formation_energy_eV_per_atom": -0.372, "energy_above_hull_meV_per_atom": 85, "cohesive_energy_eV_per_atom": 4.34, "band_gap_eV": 0.0, "states_at_fermi_level_per_eV_per_atom": 0.32, "unenhanced_sommerfeld_coefficient_mJ_per_K2_per_mol_of_atoms": 0.75, "density_g_per_cm3": 9.97, "volume_Å3_per_atom": 13.8, "magnetic_order": "none", "dimensions_of_bonding": 3, "is_polar": true, "nearest_neighbours_Å": {"Pd–Al": 2.56, "Pd–Cu": 2.56, "Cu–Cu": 2.58}, "neighbours": {"Pd1": "1 Al at 2.61 Å, 3 Cu (1 at 2.64, 1 at 2.71 and 1 at 2.77 Å) and 8 Pd at 2.68 to 2.77 Å [cuboctahedron]", "Pd2": "3 Cu (1 at 2.58, 1 at 2.60 and 1 at 2.63 Å), 2 Al at 2.62 and 2.82 Å and 7 Pd at 2.69 to 2.84 Å [cuboctahedron]", "Pd3": "4 Cu at 2.58 to 2.81 Å, 3 Al (1 at 2.60, 1 at 2.66 and 1 at 2.71 Å) and 5 Pd at 2.72 to 2.90 Å [cuboctahedron]", "Pd4": "4 Cu at 2.60 to 2.70 Å, 2 Al at 2.61 and 2.67 Å and 6 Pd at 2.71 to 2.84 Å [cuboctahedron]", "Pd5": "5 Cu at 2.56 to 2.73 Å, 2 Al at 2.60 and 2.62 Å and 5 Pd at 2.69 to 2.90 Å [cuboctahedron]", "Pd6": "2 Al at 2.56 and 2.72 Å, 3 Cu (1 at 2.66, 1 at 2.70 and 1 at 2.76 Å) and 7 Pd at 2.67 to 2.84 Å [cuboctahedron]", "Pd7": "3 Cu (1 at 2.61, 1 at 2.67 and 1 at 2.76 Å), 2 Al at 2.66 and 2.84 Å and 7 Pd at 2.67 to 2.73 Å [cuboctahedron]", "Pd8": "3 Al (1 at 2.56, 1 at 2.69 and 1 at 2.70 Å), 4 Cu at 2.63 to 2.80 Å and 5 Pd at 2.68 to 2.84 Å [cuboctahedron]", "Cu1": "3 Cu (1 at 2.58, 1 at 2.67 and 1 at 2.70 Å), 7 Pd at 2.60 to 2.73 Å and 2 Al at 2.76 and 2.85 Å [cuboctahedron]", "Cu2": "2 Cu at 2.58 and 2.60 Å, 8 Pd at 2.61 to 2.80 Å and 2 Al at 2.69 and 2.80 Å [cuboctahedron]", "Cu3": "6 Pd at 2.56 to 2.76 Å, 4 Cu at 2.58 to 2.80 Å and 2 Al at 2.73 and 2.75 Å [cuboctahedron]", "Cu4": "3 Cu (1 at 2.58, 1 at 2.60 and 1 at 2.80 Å), 8 Pd at 2.58 to 2.81 Å and 1 Al at 2.79 Å [cuboctahedron]", "Al1": "9 Pd at 2.60 to 2.82 Å and 3 Cu (1 at 2.69, 1 at 2.75 and 1 at 2.85 Å) [cuboctahedron]", "Al2": "8 Pd at 2.56 to 2.84 Å and 4 Cu at 2.73 to 2.80 Å [cuboctahedron]"}, "shortest_distances_of_other_pairs_Å": {"Al–Al": 3.8}, "lowest_mixture_of_other_formulas": [{"formula": "Pd4Cu3Al", "space_group": "I4/mmm", "share_of_atoms": 0.571, "formation_energy_eV_per_atom": -0.424, "structure_is_from": "Alexandria"}, {"formula": "Pd4CuAl", "space_group": "Cmmm", "share_of_atoms": 0.429, "formation_energy_eV_per_atom": -0.502, "structure_is_by_analogy": true}], "energy_above_that_mixture_meV_per_atom": 85}, "notes_on_the_results": {"notes": ["No lower state came from starting with parallel spins."]}, "run_times": {"relaxation_and_ground_state": ["The learned potential PET-MAD, first guess at the structure, which DFT may not use (14 atoms): 9 s on 4 vCPUs (AMD EPYC).", "r²SCAN single point (14 atoms, 48 k-points, spin-polarised): 72 s on 4 vCPUs (Intel Xeon).", "r²SCAN single point, 4 runs (14 atoms): from 8 s (175 k-points, light settings) to 62 s (490 k-points) on 16 vCPUs, summing to 2.5 min.", "r²SCAN relaxation, 2 runs (14 atoms): 47 s (210 k-points, 5 steps) and 2.0 min (490 k-points, 4 steps) on 16 vCPUs (Intel Xeon).", "r²SCAN single point with band energies (14 atoms, 280 k-points, bands at 643 k-points): 2.2 min on 16 vCPUs (Intel Xeon).", "Together these used 2.1 vCPU-hours."]}}